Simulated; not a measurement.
{"formula": "Ni12Pt3Zn", "space_group": "P4/mmm", "property": "electric field gradients and quadrupole couplings", "method": {"name": "r²SCAN", "program": "dft", "known_error": "In our tests on 74 crystals, none a known magnet or with a U, 83 quadrupole couplings lay typically 10% from the measured ones, but small ones can be far off, and in four salts with nearly degenerate d orbitals Fe's Mössbauer splittings were mostly 1.6 to 3 times too large."}, "notes": ["Spin–orbit coupling is left out, which can move the gradients at and beside Pt. In our tests it moved some heavy elements' by next to nothing, and Bi's in Bi₂Se₃ by over half.", "The gradients are those of the magnetic state, whose order, uneven filling of the orbitals or slight distortion can give a site a gradient or an asymmetry that the structure's symmetry forbids.", "The remaining notes are on the crystal's structure and ground state.", "r²SCAN can give a metal moments that are too large, or that the real one lacks, and can choose the wrong order."], "caution": "Some of these results are doubtful; see the notes after them.", "structure": {"cell": {"a": 3.61, "c": 14.312}, "sites": [["Ni", "1a", 0, 0, 0], ["Ni", "1b", 0, 0, 0.5], ["Ni", "2g", 0, 0, 0.2541], ["Ni", "4i", 0, 0.5, 0.1274], ["Ni", "4i", 0, 0.5, 0.38], ["Pt", "1c", 0.5, 0.5, 0], ["Pt", "2h", 0.5, 0.5, 0.2534], ["Zn", "1d", 0.5, 0.5, 0.5]], "relaxed_in": "r²SCAN", "starting_structure": "a calculated one from the Alexandria database"}, "values": {"sites": null}, "ground_state": {"method": "r²SCAN", "program": "dft", "energy_above_hull_meV_per_atom": 30, "magnetic_order": "ferromagnetic"}, "notes_on_the_results": {"notes": ["The gradients are for atoms at rest. Vzz is the tensor's principal value of largest size, in 10²¹ V/m², and η its asymmetry. A site's number counts its element's sites in the structure's order. None is given as a value, since a gradient at Pt didn't settle.", "The gradient at Pt1 didn't settle, since its Vzz of about −0.39 changes by 0.43 on a coarser mesh of k-points.", "The gradient at Pt2 didn't settle, since its Vzz of about +0.55 changes by 0.32 on a coarser mesh of k-points.", "Vzz at other sites: Ni1 +0.70, Ni2 +1.64, Ni3 +0.92, Ni4 −0.05 (with η = 0.88, so of unsure sign), Ni5 +1.83, Zn +0.34. Vzz at Ni4 is unsure, since it changes much with the k-points.", "At another element's site that isn't called unsure, a coarser mesh of k-points may change the gradient by up to a quarter, or by 0.04 × 10²¹ V/m² where it is small."]}, "run_times": {"this_property": ["r²SCAN single point with electric field gradients, 2 runs (16 atoms, spin-polarised, 800 eV cutoff): 1.8 min (484 k-points) and 2.7 min (972 k-points) on 16 vCPUs."]}}